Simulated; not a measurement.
{"formula": "Sc6Ir2In", "space_group": "Immm", "property": "optical response and colour of a metal", "method": {"name": "r²SCAN", "program": "dft", "known_error": "In our tests on 21 metals, its reflectance near 633 nm missed the measured one by 4 percentage points in the median, but by 19 to 28 in copper, TiN and AuAl₂, and in an earlier test by 38 in VN."}, "notes": ["The spectrum is that of independent particles, without local fields or spin–orbit coupling. The free electrons' damping isn't calculated, but taken as 0.1 eV. The transitions between bands are smeared by 0.1 eV, and their lifetimes, which would smooth peaks and dips, are left out.", "A reflectance is a flat surface's at normal incidence, and the colour is that of its mirror reflection in daylight. They and ε are means over polarisations. The film is free-standing and has that mean ε, and the sunlight is AM1.5G. The sphere is far smaller than the wavelength, and a value for a range is a mean over photon energy.", "The lowest plasmon is taken as the first energy at which ε₁ rises through zero with an ε₂ under 2, or under 5 if that zero is sharp. The strongest peak of energy loss can lie far higher. Over 8 eV ε₁ often grazes zero, so the plasmon can be many eV wide, and another zero could have counted. Its energy hasn't been tested against measurement."], "structure": {"cell": {"a": 8.849, "b": 8.92, "c": 9.788}, "sites": [["Sc", "8l", 0, 0.2902, 0.2388], ["Sc", "8m", 0.1976, 0, 0.1695], ["Sc", "8n", 0.288, 0.3139, 0], ["Ir", "4g", 0, 0.1645, 0], ["Ir", "4i", 0, 0, 0.3647], ["In", "2b", 0, 0.5, 0.5], ["In", "2d", 0.5, 0, 0.5]], "relaxed_in": "r²SCAN", "starting_structure": "a calculated one from the Alexandria database"}, "values": {"unscreened_plasma_energy_of_free_electrons_eV": 1.62, "least_unscreened_plasma_energy_over_polarisations_eV": 1.2, "polarisation_of_plasmon_and_onset": "along b", "lowest_plasmon_eV": 12.35, "interband_onset_eV": null, "reflectance_percent": {"450 nm": 47, "550 nm": 50, "633 nm": 54, "650 nm": 54}, "permittivity_at_633_nm": {"ε1": -2.1, "ε2": 18}, "interband_ε2": {"0.5 eV": 57, "0.75 eV": 41, "1 eV": 39, "1.25 eV": 34, "1.5 eV": 25, "2 eV": 17, "3 eV": 12, "5 eV": 8.4}, "plasmonic_quality_−ε1/ε2_at_633_nm": 0.12, "colour_CIELAB": {"L*": 76, "a*": 1, "b*": 4, "C*": 4}, "sunlight_absorbed_by_an_opaque_piece_percent": 45, "daylight_through_a_10_nm_film_percent": 28, "width_of_hyperbolic_range_eV": 0.0, "absorption_of_a_small_sphere_in_water_um2_per_um3": {"400 to 700 nm": 17, "700 to 1350 nm": 5.3}, "mean_interband_ε2_from_800_to_2500_nm": 38}, "ground_state": {"method": "r²SCAN", "program": "dft", "energy_above_hull_meV_per_atom": 42, "magnetic_order": "none"}, "notes_on_the_results": {"notes": ["The free electrons' plasma energy is 1.62 eV (1.7 along a, 1.9 along b and 1.2 along c). The plasmon is given for light polarised along b, where the crystal conducts best. That polarisation's ε₁ first rises through zero at 0.35 eV, but with an ε₂ of 82 that is too damped to count as a plasmon. The lowest zero that is sharp, or has little loss, is the plasmon at 12.35 eV.", "For light polarised along b, the ε₂ of the transitions between bands is already over 1 at 0.3 eV, the lowest energy that is looked at, so no onset is given. A clear window, in which it stays under 1 just above the plasmon, is looked for only where the plasmon lies under 5 eV.", "At 633 nm, by axis, ε is −1.6 + 19i along a, 1.8 + 15i along b and −6.7 + 20i along c. Depending on the polarisation, it reflects 54% along a, 46% along b and 61% along c, a contrast of 15 points.", "The absorption of a small sphere of it in water has no strong, clear peak between 0.5 and 5 eV, but rises to 62 μm² per μm³ by 5 eV. The sphere's plasmon needs ε₁ near −3.5 and a small ε₂.", "From 1.02 eV to 3.18 eV, ε₁ is negative for one polarisation and positive for another, and that is the widest of several such stretches. But to count as hyperbolic it has to be larger in size than ε₂ in both, and no such range is 0.05 eV wide. Within that stretch it comes nearest at 1.24 eV, where ε is 2.6 + 26i along a, −8.7 + 32i along b and 13 + 45i along c."]}, "run_times": {"this_property": ["r²SCAN single point with independent-particle optics (18 atoms, 192 k-points, 48-point k-mesh for the optics, 304 bands, k·p interpolation between the k-points): 88 s on 16 vCPUs (Intel Xeon)."]}}